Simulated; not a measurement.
{"formula": "MgP2", "space_group": "Pna2_1", "property": "Bader charges", "method": {"name": "r²SCAN, with Bader's analysis of the density", "program": "our DFT code", "known_error": "In our tests on over 100 crystals, our DFT code's and VASP's mean charges of an element differed by 0.01 e in the median, and by about 0.3 e at most, in perchlorates, where our DFT code's match a calculation with all the electrons."}, "notes": ["A Bader charge is not an oxidation state: in a salt it's usually smaller, and in an alloy it also counts how the atoms share the space.", "Our own script averages the atoms' charges, and gives any maximum of the density on a bond between two like atoms of a non-metal or metalloid to those atoms.", "The remaining notes are on the crystal's structure and ground state.", "The gap in r²SCAN is typically 20 to 30% too narrow, by our tests."], "structure": {"cell": {"a": 9.845, "b": 5.373, "c": 5.243}, "sites": [["Mg", "4a", 0.1481, 0.1017, 0], ["P", "4a", 0.0047, 0.7274, 0.1435], ["P", "4a", 0.122, 0.4465, 0.3429]], "relaxed_in": "r²SCAN", "starting_structure": "a calculated one from the Alexandria database"}, "values": {"mean_charges_e": {"Mg": 1.61, "P": -0.8}, "mean_basin_volumes_Å3": {"Mg": 7.3, "P": 31.0}}, "ground_state": {"method": "r²SCAN", "program": "our DFT code", "energy_above_hull_meV_per_atom": 63, "magnetic_order": "none"}, "run_times": {"this_property": ["Our DFT code, r²SCAN single point with Bader charges (12 atoms, 144 k-points): 15 s on 4 vCPUs (AMD EPYC)."]}}